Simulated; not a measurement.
{"material": "amorphous SiO₂/largely crystalline HfO₂ with an oxide layer of 50% Pr and 50% Zr", "family": "dipole layers between amorphous silica and largely crystalline hafnia", "design": {"dopant": "Zr", "codopant": "Pr", "share": 50}, "added_cations_1e14_per_cm2": {"Pr": 3.63, "Zr": 3.63}, "method": "Learned potentials made this structure. NEP89 quenched the two films, and PET-MAD relaxed them, and then, with every mass set to 25 u, melted the middle of the stack at 5000 K, held it at 3200 K for 4.5 ps, cooled it to 1400 K in 9 ps and then to 100 K, and relaxed it. r²SCAN in our DFT code at 500 eV (PAW, Γ point, dipole correction) then relaxed it for up to 12 steps, towards 0.12 eV/Å. Atoms tagged 0 stayed where the potentials put them, and those tagged 2 moved as one body. The undoped stacks' and crystalline oxides' values were calculated beforehand in our DFT code, with the same PAW files. A threshold shift is the vacuum step of a blank, which is the same stack with a layer of HfO₂, less this stack's. The learned potential is poor for open 4f shells, so it melted La in place of Pr, and only the DFT relaxation tells the two apart. There Pr is trivalent, with its 4f electrons held in the core, so their levels are left out of the gap.", "check_against_measurements": "This method missed its check: for six elements, differences between mean shifts were 0.32 V off, where 0.25 was allowed and predicting no change gives 0.44. That supports a large change's direction, and not its size. The other quantities are unchecked. No measured shift was compared for Pr. No measured shift was compared for Zr.", "limits": "There is no silicon channel, gate metal or fixed charge, and the layer was put at the interface by hand. The potentials have no explicit long-range electrostatics. PET-MAD's energies favour large dipoles more than r²SCAN's do, so it probably exaggerates differences between layers. The slab's free faces can set its gap. The melt's height is fixed by an assumed volume for each oxide, which the added thickness mostly repeats.", "note": "This is one small glass. Its step scatters from glass to glass by 0.6 to 1.2 V, depending on the layer, so only the mean of many is a prediction. A state's shares are as our DFT code divides it among the atoms, and another division would give other shares.", "caution": "Some of these results are doubtful; see the notes after them.", "zero_of_the_shifts": "The blank only adds HfO₂ to HfO₂, which should shift nothing, yet its vacuum step lies 0.26 ± 0.05 V from that of the stack with no layer, for an unknown cause. So the zero of these shifts is unsure by about that much, and those from the blank were mostly more negative than the measured ones.", "threshold_shift_of_all_cells_V": {"mean": -0.477, "standard_error": 0.066, "cells": 127, "mean_from_the_stack_with_no_layer": -0.214}, "r2SCAN": {"vacuum_step_hafnia_less_silica_eV": -1.37, "slab_gap_eV": 4.193, "highest_filled_state_shares": {"O": 0.95, "Si": 0.0, "Hf": 0.02, "Pr": 0.01, "Zr": 0.02}, "lowest_empty_state_shares": {"O": 0.4, "Si": 0.0, "Hf": 0.59, "Pr": 0.0, "Zr": 0.0}, "threshold_shift_V": -0.332, "largest_force_left_eV_per_angstrom": 0.063, "dopants": {"Pr": {"effective_coordination_number": 5.72, "oxygen_bond_angstrom": 2.426, "share_of_its_oxygens_on_Si": 0.36, "share_of_its_oxygens_on_Hf": 0.55}, "Zr": {"effective_coordination_number": 5.32, "oxygen_bond_angstrom": 2.085, "share_of_its_oxygens_on_Si": 0.28, "share_of_its_oxygens_on_Hf": 0.67}}, "Si_O_Si_bridges": 43, "oxygens_on_one_Si": 10, "O_O_bonds": 0}, "structure_from_the_learned_potentials": {"cell_angstrom": [10.5, 10.5, 29.0], "elements": "O O O O O Si Si Si Si O Si Si O O O O O O O O Si Si O O Si Si O O O O Si O O Si Si O O Si O O Si Si Si Si O Si O O O O O O Si Si O O O Si O O O O O Si O O O O O Si O O Hf O Hf Hf Hf Hf O O O O O O O O O O O Hf O O O O O O O O O O O O O O Hf Hf Hf O O O O O Hf Hf Hf O O O O O Hf Hf Hf Hf Hf Hf O Hf O Hf Hf O O O O O Hf Hf O O Hf O O O Pr Zr O Zr O O O O Zr O O Pr O Pr Pr O Zr O O O O O", "tags": "0110100111100100111001010110001111000011111110111000011100000000001110012211112111212112212221211212122112122121212112121221222211221111212221121111111111111111111111", "positions_angstrom": [[1.5, 6.109, 8.412], [8.343, 1.452, 11.906], [8.56, 9.356, 11.414], [9.453, 1.032, 5.086], [8.345, 6.872, 11.556], [4.208, 8.184, 6.091], [9.647, 2.476, 5.88], [6.844, 6.331, 11.359], [9.476, 8.009, 11.352], [4.102, 9.476, 10.6], [8.091, 4.669, 9.243], [3.072, 6.487, 8.279], [7.533, 4.379, 7.782], [6.515, 5.426, 12.696], [8.498, 3.562, 5.467], [2.8, 2.696, 7.405], [2.202, 1.581, 9.701], [0.091, 2.606, 11.08], [5.674, 7.434, 11.324], [9.347, 2.106, 7.444], [7.524, 4.675, 6.196], [9.03, 2.84, 11.417], [7.769, 8.031, 7.524], [1.435, 1.723, 15.529], [6.704, 9.218, 7.554], [10.498, 6.656, 8.738], [3.141, 7.58, 12.111], [3.265, 4.152, 5.32], [8.193, 6.123, 5.811], [9.105, 8.671, 5.284], [1.438, 1.673, 11.155], [8.735, 3.988, 12.515], [9.031, 0.538, 9.588], [1.934, 3.62, 13.389], [9.963, 10.041, 5.597], [0.976, 9.902, 5.078], [5.645, 8.907, 6.369], [2.952, 1.328, 8.269], [3.143, 3.675, 14.496], [3.588, 0.528, 16.161], [7.743, 4.728, 13.603], [4.143, 7.834, 10.898], [8.034, 0.274, 10.85], [10.473, 2.414, 15.3], [9.519, 5.43, 9.138], [2.338, 2.895, 5.848], [0.426, 3.484, 14.115], [3.707, 6.815, 9.724], [6.906, 5.496, 9.987], [3.351, 7.867, 7.444], [0.69, 3.065, 5.716], [9.98, 10.101, 7.219], [4.397, 5.188, 5.959], [5.176, 10.274, 9.659], [5.866, 9.033, 8.9], [7.108, 3.803, 14.72], [5.934, 4.643, 5.756], [2.359, 10.478, 5.693], [3.961, 5.355, 7.527], [3.424, 9.337, 5.271], [2.252, 0.192, 7.325], [2.692, 1.472, 5.098], [4.458, 0.77, 8.533], [8.807, 7.499, 6.417], [10.143, 7.243, 7.281], [4.354, 6.725, 5.344], [10.298, 7.75, 9.947], [8.3, 3.294, 10.044], [1.777, 5.142, 12.869], [9.003, 0.622, 8.001], [7.481, 0.161, 7.571], [0.016, 7.845, 12.593], [3.998, 4.982, 23.494], [5.148, 3.231, 23.918], [0.525, 3.271, 18.459], [8.59, 6.811, 16.36], [9.264, 10.081, 15.98], [1.73, 10.469, 16.774], [10.398, 3.241, 23.922], [9.093, 9.958, 19.782], [4.081, 10.446, 19.133], [2.056, 1.678, 18.019], [2.706, 3.239, 23.869], [6.431, 0.404, 10.503], [5.468, 4.982, 22.105], [1.365, 2.883, 20.26], [9.278, 7.263, 19.837], [5.467, 8.484, 22.102], [10.394, 10.24, 23.917], [3.102, 8.617, 19.787], [7.952, 10.238, 23.868], [7.994, 8.488, 21.911], [5.469, 1.486, 22.1], [6.95, 0.027, 16.034], [2.703, 10.236, 23.865], [6.674, 10.185, 20.323], [3.799, 6.348, 16.32], [2.747, 1.491, 21.91], [5.608, 4.926, 18.003], [2.745, 8.49, 21.905], [0.127, 5.126, 18.977], [5.145, 10.234, 23.915], [5.142, 6.732, 23.917], [5.021, 8.877, 16.867], [8.759, 5.249, 19.721], [1.333, 10.241, 22.392], [7.569, 8.392, 19.788], [7.996, 4.987, 21.913], [10.394, 6.737, 23.918], [6.748, 6.523, 20.279], [7.951, 6.741, 23.868], [9.13, 2.976, 19.347], [6.586, 3.235, 22.393], [5.329, 6.866, 17.468], [1.336, 3.241, 22.394], [2.099, 4.113, 17.315], [4.066, 3.121, 19.747], [7.998, 1.49, 21.912], [6.717, 3.543, 20.271], [7.955, 3.238, 23.869], [5.162, 4.705, 19.875], [3.995, 8.484, 23.491], [9.246, 8.487, 23.496], [8.132, 1.238, 19.833], [6.582, 6.734, 22.393], [9.249, 4.987, 23.497], [2.701, 6.739, 23.861], [4.001, 1.484, 23.493], [1.461, 7.422, 19.964], [2.905, 1.547, 19.857], [6.584, 10.236, 22.392], [0.217, 8.49, 22.106], [8.202, 5.383, 17.817], [7.205, 7.955, 17.891], [4.231, 7.028, 19.245], [8.387, 8.492, 15.103], [9.249, 1.49, 23.497], [0.117, 8.806, 19.134], [0.219, 1.493, 22.106], [2.746, 4.984, 21.908], [1.331, 6.738, 22.389], [1.577, 10.181, 20.248], [4.775, 8.561, 14.001], [0.217, 4.988, 22.104], [7.279, 3.316, 16.921], [5.332, 0.38, 17.387], [1.863, 7.209, 14.586], [6.254, 8.768, 15.216], [2.331, 2.544, 12.252], [0.654, 9.669, 15.283], [10.423, 6.0, 15.884], [9.867, 8.107, 17.363], [0.317, 6.197, 13.884], [6.462, 6.758, 15.702], [8.676, 5.898, 14.242], [2.07, 9.294, 13.283], [1.213, 0.224, 11.772], [1.66, 6.43, 17.278], [4.018, 6.29, 14.011], [5.057, 2.401, 16.877], [3.176, 2.727, 16.32], [9.378, 1.287, 14.942], [10.343, 0.145, 17.624], [2.037, 8.848, 17.975], [9.928, 3.116, 16.653], [7.01, 1.327, 18.264]]}, "structure_after_r2SCAN": {"cell_angstrom": [10.5, 10.5, 29.0], "elements": "O O O O O Si Si Si Si O Si Si O O O O O O O O Si Si O O Si Si O O O O Si O O Si Si O O Si O O Si Si Si Si O Si O O O O O O Si Si O O O Si O O O O O Si O O O O O Si O O Hf O Hf Hf Hf Hf O O O O O O O O O O O Hf O O O O O O O O O O O O O O Hf Hf Hf O O O O O Hf Hf Hf O O O O O Hf Hf Hf Hf Hf Hf O Hf O Hf Hf O O O O O Hf Hf O O Hf O O O Pr Zr O Zr O O O O Zr O O Pr O Pr Pr O Zr O O O O O", "tags": "0110100111100100111001010110001111000011111110111000011100000000001110012211112111212112212221211212122112122121212112121221222211221111212221121111111111111111111111", "positions_angstrom": [[1.5, 6.109, 8.412], [8.363, 1.478, 11.903], [8.642, 9.391, 11.454], [9.453, 1.032, 5.086], [8.405, 6.913, 11.5], [4.208, 8.184, 6.091], [9.647, 2.476, 5.88], [6.914, 6.349, 11.347], [9.556, 8.04, 11.351], [4.132, 9.476, 10.604], [8.117, 4.658, 9.24], [3.072, 6.487, 8.279], [7.533, 4.379, 7.782], [6.618, 5.486, 12.72], [8.498, 3.562, 5.467], [2.8, 2.696, 7.405], [2.216, 1.586, 9.694], [0.147, 2.604, 11.105], [5.732, 7.434, 11.288], [9.347, 2.106, 7.444], [7.524, 4.675, 6.196], [9.085, 2.849, 11.418], [7.769, 8.031, 7.524], [1.701, 1.882, 15.462], [6.704, 9.218, 7.554], [10.507, 6.671, 8.738], [3.236, 7.561, 12.102], [3.265, 4.152, 5.32], [8.193, 6.123, 5.811], [9.105, 8.671, 5.284], [1.49, 1.671, 11.165], [8.83, 4.02, 12.5], [9.05, 0.533, 9.584], [2.168, 3.7, 13.303], [9.963, 10.041, 5.597], [0.976, 9.902, 5.078], [5.645, 8.907, 6.369], [2.952, 1.328, 8.269], [3.412, 3.777, 14.37], [3.872, 0.68, 16.074], [7.89, 4.81, 13.599], [4.199, 7.832, 10.871], [8.072, 0.284, 10.861], [10.728, 2.552, 15.25], [9.525, 5.449, 9.134], [2.338, 2.895, 5.848], [0.664, 3.661, 14.079], [3.734, 6.822, 9.707], [6.935, 5.462, 10.01], [3.351, 7.867, 7.444], [0.69, 3.065, 5.716], [9.98, 10.101, 7.219], [4.397, 5.188, 5.959], [5.196, 10.289, 9.662], [5.872, 9.041, 8.9], [7.296, 3.919, 14.757], [5.934, 4.643, 5.756], [2.359, 10.478, 5.693], [3.961, 5.355, 7.527], [3.424, 9.337, 5.271], [2.252, 0.192, 7.325], [2.692, 1.472, 5.098], [4.458, 0.77, 8.533], [8.807, 7.499, 6.417], [10.143, 7.243, 7.281], [4.354, 6.725, 5.344], [10.336, 7.792, 9.92], [8.366, 3.285, 10.03], [2.02, 5.198, 12.734], [9.003, 0.622, 8.001], [7.481, 0.161, 7.571], [0.134, 7.84, 12.554], [4.389, 5.126, 23.398], [5.539, 3.376, 23.823], [0.851, 3.423, 18.374], [8.833, 6.955, 16.273], [9.559, 10.198, 15.879], [2.028, 10.616, 16.702], [10.789, 3.385, 23.827], [9.442, 10.084, 19.688], [4.412, 10.584, 19.024], [2.37, 1.827, 17.933], [3.097, 3.383, 23.774], [6.464, 0.394, 10.509], [5.86, 5.127, 22.009], [1.724, 3.043, 20.166], [9.607, 7.401, 19.736], [5.858, 8.628, 22.007], [10.786, 10.384, 23.822], [3.436, 8.764, 19.675], [8.344, 10.383, 23.773], [8.386, 8.632, 21.815], [5.86, 1.63, 22.004], [7.161, 0.166, 15.841], [3.094, 10.38, 23.77], [7.03, 10.334, 20.23], [4.051, 6.485, 16.255], [3.138, 1.635, 21.815], [5.897, 5.078, 17.926], [3.136, 8.634, 21.81], [0.444, 5.276, 18.86], [5.536, 10.379, 23.82], [5.534, 6.877, 23.822], [5.312, 9.012, 16.751], [9.078, 5.377, 19.628], [1.724, 10.385, 22.297], [7.897, 8.524, 19.69], [8.387, 5.131, 21.818], [10.785, 6.881, 23.823], [7.103, 6.667, 20.204], [8.342, 6.885, 23.773], [9.462, 3.109, 19.265], [6.978, 3.379, 22.297], [5.588, 7.009, 17.356], [1.728, 3.385, 22.299], [2.376, 4.255, 17.181], [4.426, 3.257, 19.706], [8.389, 1.634, 21.816], [7.078, 3.723, 20.154], [8.346, 3.382, 23.774], [5.486, 4.871, 19.804], [4.387, 8.628, 23.396], [9.637, 8.632, 23.401], [8.487, 1.352, 19.715], [6.974, 6.879, 22.298], [9.64, 5.131, 23.402], [3.093, 6.884, 23.766], [4.392, 1.629, 23.398], [1.811, 7.553, 19.876], [3.252, 1.694, 19.755], [6.975, 10.38, 22.297], [0.608, 8.634, 22.011], [8.475, 5.527, 17.755], [7.508, 8.09, 17.806], [4.592, 7.186, 19.191], [8.646, 8.626, 15.03], [9.641, 1.634, 23.402], [0.44, 8.909, 19.046], [0.61, 1.638, 22.011], [3.138, 5.129, 21.813], [1.723, 6.883, 22.294], [1.936, 10.327, 20.158], [4.905, 8.655, 13.933], [0.608, 5.133, 22.009], [7.553, 3.477, 16.955], [5.654, 0.516, 17.256], [2.027, 7.201, 14.557], [6.471, 8.904, 15.055], [2.44, 2.54, 12.218], [0.958, 9.795, 15.209], [10.593, 6.044, 15.807], [10.185, 8.22, 17.263], [0.506, 6.168, 13.813], [6.711, 6.913, 15.604], [8.86, 5.989, 14.148], [2.222, 9.294, 13.236], [1.267, 0.228, 11.778], [1.871, 6.575, 17.125], [4.211, 6.348, 13.949], [5.337, 2.543, 16.853], [3.475, 2.861, 16.228], [9.666, 1.409, 14.843], [10.635, 0.289, 17.52], [2.342, 8.964, 17.872], [10.171, 3.231, 16.603], [7.395, 1.401, 18.12]]}, "notes_on_the_results": {"known_limit": "Where our DFT code holds a lanthanide's 4f shell in the core, it uses pslibrary's PAW files with an added f projector. That projector was set by agreement with VASP, so a repeat in VASP isn't wholly independent. "}, "run_times": ["melt and quench of 2 cells with the learned potential PET-MAD, 64 runs (166 atoms): 2,256 to 5,454 s each on 4 vCPUs (AMD EPYC, Intel Xeon).", "r²SCAN relaxation in our DFT code, 128 runs (166 atoms): 138 to 1,035 s each on 16 vCPUs (AMD EPYC, Intel Xeon).", "HSE06 single point in our DFT code, 4 runs (166 atoms): 427 to 1,024 s each on 16 vCPUs (AMD EPYC, Intel Xeon)."]}